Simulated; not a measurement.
{"formula": "VPt12Zn3", "space_group": "P4/mmm", "property": "magnetic moments under pressure", "method": {"name": "r²SCAN, from cells of slightly less and more volume with the shape and atoms relaxed, at 0 K", "program": "dft", "known_error": "In our tests of r²SCAN on three strongly magnetic metals, the net moment's fall with pressure was within 12% of the measured one in two of them, but three times too small in YFe₂, and in 29 crystals whose d ln m/d ln V was 1 or more, another meta-GGA found no magnetic order in half, and typically differed by a factor of two in the rest."}, "notes": ["The values leave out spin–orbit coupling.", "The remaining notes are on the crystal's structure and ground state.", "r²SCAN can give a metal moments that are too large, or that the real one lacks, and can choose the wrong order."], "caution": "The crystal's structure or ground state is in some doubt; see the notes after the results.", "structure": {"cell": {"a": 3.891, "c": 15.577}, "sites": [["V", "1a", 0, 0, 0], ["Pt", "1c", 0.5, 0.5, 0], ["Pt", "1d", 0.5, 0.5, 0.5], ["Pt", "2h", 0.5, 0.5, 0.2486], ["Pt", "4i", 0, 0.5, 0.1223], ["Pt", "4i", 0, 0.5, 0.3747], ["Zn", "1b", 0, 0, 0.5], ["Zn", "2g", 0, 0, 0.2519]], "relaxed_in": "r²SCAN", "starting_structure": "a calculated one from the Alexandria database"}, "values": {"log_moment_slope_with_log_volume": 3.3, "hydrostatic_bulk_modulus_GPa": 240}, "ground_state": {"method": "r²SCAN", "program": "dft", "energy_above_hull_meV_per_atom": 1, "magnetic_order": "antiferromagnetic", "kind_of_order_is_decided_in_this_method": false}, "notes_on_the_results": {"notes": ["With 2% less and more volume (steps of 0.02 in ln V), and the shape and atoms relaxed, in the same magnetic order, the pressure changes by +5.06 and −4.54 GPa, which is a bulk modulus of 240 GPa. Each 1% of volume changes a by 0.33% and c by 0.33%.", "The integral of the spin density's size, which is 0.11 μB per atom, changes by −6.51% when squeezed and by +6.68% when stretched, so d ln m/d ln V is 3.30.", "The remaining notes are on the crystal's structure and ground state.", "The magnetic order is undecided, since the lowest states are too close to rank with confidence."]}, "run_times": {"this_property": ["r²SCAN relaxation in a fixed cell, 5 runs (32 atoms, 196 k-points, spin-polarised): from 2.1 min (2 steps) to 3.8 min (4 steps) on 16 vCPUs (Intel Xeon), summing to 14 min."]}}